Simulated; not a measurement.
{"reaction": "MoHF5 → MoF4 + HF", "what": "Reductive elimination of H–F from pentafluorohydridomolybdenum, in the gas", "about": "Each species is calculated as one uncharged molecule in vacuum, in its lowest form found, whatever its form in a real solid, liquid or vapour. Molecules are chosen to fill series, and some have never been made.", "series": ["Reductive elimination of H–F from MHF5, in the gas", "Reductive elimination of H–X from MoHX5, in the gas"], "method": {"program": "The DFT code, in Gaussian basis sets, with all electrons and scalar relativity (X2C).", "structures": "Shapes, conformers and spins were searched with the learned potential OrbMol-v2. The lowest few of each spin were then relaxed in PBE0-D3(BJ), which also gave the harmonic vibrations. That used x2c-TZVPPall on C and H, and the energies' basis on other atoms.", "energies": "Single points on those structures, each with a search for lower electronic states, in x2c-TZVPPall (quadruple zeta from K on) with added diffuse functions, and with no counterpoise correction. Open shells are unrestricted, and so is a singlet where that lowers it. Each species has the spin that is lowest in ωB97M-V, which is the main method. ωB97M(2) is a double hybrid. Its second-order term can fail badly for a partly filled d shell, above all in the first row.", "CCSD(T)": "On restricted Hartree–Fock orbitals, in x2c-TZVPPall, plus MP2's change on going to x2c-QZVPPall with added diffuse functions. Hf to Hg instead have cc-pwCVTZ-PP and cc-pwCVQZ-PP, with core potentials. The valence is correlated, with any shells just under it, and the rest is frozen. It isn't extrapolated to a complete basis.", "thermal_terms": "An ideal gas at 1 bar, of rigid rotors with PBE0-D3(BJ)'s unscaled harmonic vibrations. The entropy of modes under about 100 cm⁻¹ is damped by Grimme's formula. Only one conformer counts, so entropies and free energies of floppy molecules are rough. All the methods share these terms, and the spin–orbit shift.", "charges_and_bond_orders": "Intrinsic charges and spin populations come from the DFT code's own form of intrinsic atomic orbitals, and bond orders are Wiberg–Mayer indices in similar orbitals.", "spin_orbit_coupling": "Its shift is that of self-consistent two-component PBE0, in a triple-zeta basis with spin–orbit core potentials on heavy atoms. A light degenerate radical has its first-order lowering instead, and a free F, Cl or Br atom has its hydride's shift plus that lowering (an atom's from the DFT code's built-in PBE atom)."}, "check_against_measurements": "This reaction counts as unchecked, as the check had too few cases like it. On 16 measured enthalpies of reductive elimination (of H2, CH4, SiH4 or a halogen, mostly from groups 13 and 14), ωB97M-V is off by a mean of 11 kJ/mol (3.7%), and passes the marks that were set beforehand.", "check_of_the_search": "Of 139 random reactions that were searched again, with 2.5 times the effort and other random starts, 0 of 263 species and 2 of 32 saddles came out over 4 kJ/mol lower. The largest fall in a barrier was 41 kJ/mol (13%). The reaction enthalpies moved by a mean of 0.1 kJ/mol (0.04%). That leaves out 1 whose repeat hadn't ended.", "products_less_reactants": {"enthalpy_at_298_K_kJ_per_mol": {"ωB97M-V": -63.9, "PBE0-D3(BJ)": -53.4, "r²SCAN-D4": 12.2, "ωB97M(2)": -47.2, "CCSD(T)": -59.5}, "agreement": "The 5 values disagree on its sign. They span 76 kJ/mol, or 119% of ωB97M-V's.", "its_parts_kJ_per_mol": {"ωB97M-V electronic energy": -62.0, "spin–orbit shift": -0.4, "PBE0-D3(BJ) zero-point energy": -9.8, "heating to 298 K": 8.2}, "PBE0-D3(BJ)_entropy_at_298_K_J_per_mol_K": 165, "ωB97M-V_Gibbs_energy_at_1_bar_kJ_per_mol": {"298 K": -113, "500 K": -146, "700 K": -177}, "D3(BJ)_dispersion's_part_of_PBE0's_value_kJ_per_mol": 4.2}, "barrier": {"path": "One step, in the reactant's spin, in which a hydrogen moves from the centre to the ligand, which leaves. No other mechanism was searched, and one may be faster. No saddle in the product's spin was searched, nor the crossing to it, so the real rate may be higher or lower by powers of ten.", "search": "It's the lowest found in 16 tries with the learned potential OrbMol-v2, refined in PBE0-D3(BJ). It was followed downhill to both sides in PBE0-D3(BJ) too.", "check_against_measurements": "This reaction counts as unchecked, as the check had too few cases like it. A check on 9 measured activation energies (of β-hydride elimination from alkyls of B, Al and Ga, and of the decay of SiH4, Si2H6 and GeH4) missed its marks, as only 5 gave a saddle in PBE0. With ωB97M-V added for such saddles, 9 of the same cases give one, and ωB97M-V is off by a mean of 10 kJ/mol (6.3%), and most on Si2H6, whose saddle lies under its products. Its changes between like molecules are 83% off, and too few are clear for a verdict.", "notes": ["The saddle is a singlet, and leads to products of that spin or to their complex. Reaching the triplet product needs a change of spin, and a saddle in that spin may lie lower."], "from_the_separate_reactants_to_the_saddle_without_tunnelling": {"enthalpy_at_298_K_kJ_per_mol": {"ωB97M-V": 62.7, "PBE0-D3(BJ)": 70.3, "r²SCAN-D4": 87.7, "ωB97M(2)": 67.1, "CCSD(T)": 63.7}, "agreement": "The 5 values agree on its sign. They span 25 kJ/mol, or 40% of ωB97M-V's.", "its_parts_kJ_per_mol": {"ωB97M-V electronic energy": 69.7, "spin–orbit shift": -0.2, "PBE0-D3(BJ) zero-point energy": -7.6, "heating to 298 K": 0.8}, "PBE0-D3(BJ)_entropy_at_298_K_J_per_mol_K": 8, "ωB97M-V_Gibbs_energy_at_1_bar_kJ_per_mol": {"298 K": 60, "500 K": 59, "700 K": 58}, "D3(BJ)_dispersion's_part_of_PBE0's_value_kJ_per_mol": 0.1}, "saddle_in_PBE0-D3(BJ)": {"imaginary_wavenumber_cm⁻¹": 1017, "breaking": [{"bond": "Mo–H", "length_Å": 1.696, "order": 0.54}, {"bond": "Mo–F", "length_Å": 2.07, "order": 0.48}], "forming": [{"bond": "F–H", "length_Å": 1.282, "order": 0.28}], "moving_hydrogen's_intrinsic_charge_e": 0.24, "centre's_intrinsic_charge_e": 1.93, "atoms_Å": "Mo 0.000 0.000 0.000; H -0.881 0.802 1.207; F 0.167 0.049 -1.835; F 1.121 -1.290 0.624; F -0.280 0.046 2.050; F -1.614 -0.789 -0.206; F 0.920 1.555 0.087"}}, "rates": {"method": "Transition-state theory for this one path, with no tunnelling or recrossing. It's capped where the step or its reverse would outrun the collisions of hard spheres 5 Å across. No saddle in the product's spin was searched, nor the crossing to it, so the real rate may be higher or lower by powers of ten. It's the forward rate alone, in the high-pressure limit, so a small molecule at a reactor's pressure can be far slower, and a surface far faster. The rates aren't checked against measurements, and an error of 10 kJ/mol changes one 8-fold at 300 °C. The methods share their entropies, whose error can be tenfold too, and isn't in the spread.", "200 °C": {"log10_of_the_rate_per_s": {"ωB97M-V": 6.5, "PBE0-D3(BJ)": 5.6, "r²SCAN-D4": 3.7, "ωB97M(2)": 6.0, "CCSD(T)": 6.4}, "spread_across_methods_in_powers_of_ten": 2.8, "in_ωB97M-V": {"set_by": "the saddle", "ΔH_kJ_per_mol": 62, "log10_of_the_prefactor_of_exp(−ΔH/RT)_per_s": 13.4}}, "300 °C": {"log10_of_the_rate_per_s": {"ωB97M-V": 7.7, "PBE0-D3(BJ)": 7.1, "r²SCAN-D4": 5.5, "ωB97M(2)": 7.3, "CCSD(T)": 7.7}, "spread_across_methods_in_powers_of_ten": 2.3, "in_ωB97M-V": {"set_by": "the saddle", "ΔH_kJ_per_mol": 62, "log10_of_the_prefactor_of_exp(−ΔH/RT)_per_s": 13.4}}, "400 °C": {"log10_of_the_rate_per_s": {"ωB97M-V": 8.6, "PBE0-D3(BJ)": 8.1, "r²SCAN-D4": 6.7, "ωB97M(2)": 8.3, "CCSD(T)": 8.6}, "spread_across_methods_in_powers_of_ten": 1.9, "in_ωB97M-V": {"set_by": "the saddle", "ΔH_kJ_per_mol": 61, "log10_of_the_prefactor_of_exp(−ΔH/RT)_per_s": 13.4}}}, "species": [{"species": "MoHF5", "name": "pentafluorohydridomolybdenum", "formula": "HF5Mo", "spin": "singlet", "starts_relaxed": {"by the learned potential": 16, "by DFT, until clearly higher": 3}, "in_PBE0-D3(BJ)": {"bonds_to_the_centre": [{"ligand": "H", "count": 1, "distances_Å": {"Mo–H": 1.656}, "bond_order": 0.81, "relaxed_force_constant_N_per_m": 235, "ligand's_intrinsic_charge_e": -0.04}, {"ligand": "F", "count": 5, "distances_Å": {"Mo–F": 1.828}, "bond_order": 0.8, "relaxed_force_constant_N_per_m": 435, "ligand's_intrinsic_charge_e": -0.42}], "angles_degrees": {"F–Mo–F": [81, 82, 86, 93, 129, 143], "F–Mo–H": [73, 78, 130]}, "centre's_charge_e": {"intrinsic": 2.1, "Bader": 2.94}, "dipole_moment_D": 0.8, "highest_filled_level_eV": -10.34, "orbital_gap_eV": 5.38, "zero_point_energy_kJ_per_mol": 54.5, "entropy_at_298_K_J_per_mol_K": 351, "strongest_harmonic_infrared_bands_[cm⁻¹,km/mol]": [[649, 77], [722, 394], [737, 176], [858, 25], [2034, 35]], "atoms_Å": "Mo 0.000 0.000 0.000; H -1.237 0.811 0.744; F 0.506 0.003 -1.756; F 0.603 -1.705 0.268; F 0.644 0.188 1.704; F -1.557 -0.760 -0.569; F 0.552 1.741 -0.136"}}, {"species": "MoF4", "name": "molybdenum tetrafluoride", "formula": "F4Mo", "spin": "triplet", "⟨S²⟩_in_ωB97M-V": 2.005, "spins_tried": ["singlet", "triplet"], "electronic_energies_of_other_low_spins_over_this_one_kJ_per_mol": {"broken-symmetry singlet (a mixture of spins, with ⟨S²⟩ = 0.99 in ωB97M-V)": {"ωB97M-V": 34.7, "PBE0-D3(BJ)": 40.0, "r²SCAN-D4": 45.6, "ωB97M(2)": 36.7}}, "starts_relaxed": {"by the learned potential": 34, "by DFT, until clearly higher": 10}, "in_PBE0-D3(BJ)": {"bonds_to_the_centre": [{"ligand": "F", "count": 4, "distances_Å": {"Mo–F": 1.848}, "bond_order": 0.82, "relaxed_force_constant_N_per_m": 440, "ligand's_intrinsic_charge_e": -0.48}], "angles_degrees": {"F–Mo–F": [109, 110]}, "centre's_charge_e": {"intrinsic": 1.93, "Bader": 2.48}, "centre's_intrinsic_spin_population": 1.72, "dipole_moment_D": 0.02, "highest_filled_level_eV": -7.46, "orbital_gap_eV": 4.89, "zero_point_energy_kJ_per_mol": 19.9, "entropy_at_298_K_J_per_mol_K": 343, "strongest_harmonic_infrared_bands_[cm⁻¹,km/mol]": [[101, 99], [685, 581]], "atoms_Å": "Mo 0.000 0.000 0.000; F 0.340 -1.694 -0.655; F -1.807 0.170 0.346; F 0.509 1.256 -1.256; F 0.954 0.265 1.561"}}, {"species": "HF", "name": "hydrogen fluoride", "formula": "HF", "smiles": "F", "spin": "singlet"}], "run_times": ["search over shapes, conformers and spins, with the learned potential OrbMol-v2, 3 runs (2 to 7 atoms): 10 to 22 s each on 4 vCPUs (AMD EPYC).", "PBE0-D3(BJ) relaxations and vibrations, in the DFT code, 3 runs (2 to 7 atoms): 4 to 984 s each on 4 vCPUs (AMD EPYC).", "single points in four functionals, with PBE0's charges and bond orders, in the DFT code, 5 runs (2 to 7 atoms): 9 to 108 s each on 4 vCPUs (AMD EPYC).", "PBE0 single points without and with spin–orbit coupling, in the DFT code, 4 runs (2 to 7 atoms): 3 to 48 s each on 4 vCPUs (AMD EPYC).", "CCSD(T) in a triple-zeta basis, and MP2 in a quadruple-zeta one, in the DFT code, 3 runs (5 to 7 atoms): 53 to 154 s each on 8 vCPUs (AMD EPYC).", "CCSD(T) in a triple-zeta basis, and MP2 in a quadruple-zeta one, in the DFT code (2 atoms): 3 s on 4 vCPUs (AMD EPYC).", "search for the saddle point, with the learned potential OrbMol-v2 (7 atoms): 60 s on 4 vCPUs (AMD EPYC).", "PBE0-D3(BJ) saddle search and vibrations, in the DFT code (7 atoms): 314 s on 4 vCPUs (AMD EPYC)."]}